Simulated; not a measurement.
{"series": "Permittivity and gap: anatase TiO₂ with n times 2 Bi for Ti and 1 O vacancy, in the lowest arrangement found, stress-free", "what_changes": "the share", "about": "These values are gathered from the members' own records, and the series may have further members that aren't given here. A pair of members is compared in the methods that have both. The methods disagree on it if two put it in opposite orders, each by more than any stated margin, and it's otherwise too close to tell if one is within that margin. Signs are counted likewise. A percentage is null where the mean size is within the margin. Agreement between methods doesn't show that they're right.", "quantities": [{"quantity": "1000 over the mean static permittivity", "methods_and_checks": [{"for": ["n = 0"], "about": "DFT in VASP at 0 K, in small ordered cells, from structures that the learned potential PET-MAD proposed. Each functional has its own relaxations. A ferroelectric cell's permittivity is that of one frozen domain. So a dopant or strain that makes it more polar can lower it here, and yet raise it at room temperature, by bringing the Curie point nearer. No such permittivity has a check against measurements. Of the checks against measurements that bear on such cells, r²SCAN+rVV10 passed 1 and missed 2, as the members' records say."}, {"for": ["n = 1 in 16 formula units, Ti₁₄Bi₂O₃₁", "n = 1 in 12 formula units, Ti₁₀Bi₂O₂₃", "n = 1 in 8 formula units, Ti₆Bi₂O₁₅"], "about": "DFT in VASP at 0 K, in small ordered cells, from structures that the learned potential PET-MAD proposed. Each functional has its own relaxations. A ferroelectric cell's permittivity is that of one frozen domain. So a dopant or strain that makes it more polar can lower it here, and yet raise it at room temperature, by bringing the Curie point nearer. No such permittivity has a check against measurements. Of the checks against measurements that bear on such cells, r²SCAN+rVV10 passed 1 and missed 3, as the members' records say. It missed the check of changes with doping and alloying. A doped cell is one arrangement in one shape of cell, either of which can decide the sign of a change."}], "members": [{"member": "n = 0", "r²SCAN+rVV10": 21.0, "PBEsol": 19.3, "LDA": 22.4}, {"member": "n = 1 in 16 formula units, Ti₁₄Bi₂O₃₁", "note": "Its own record lists a doubt.", "r²SCAN+rVV10": 26.4, "PBEsol": 24.8, "LDA": 26.3}, {"member": "n = 1 in 12 formula units, Ti₁₀Bi₂O₂₃", "note": "By formal charges, its ions' shifts give a polarisation in µC/cm² of 12.7 in r²SCAN+rVV10, 12.6 in PBEsol and 13.9 in the LDA. Its own record lists a doubt.", "r²SCAN+rVV10": 36.1, "PBEsol": 35.3, "LDA": 36.7}, {"member": "n = 1 in 8 formula units, Ti₆Bi₂O₁₅", "note": "Its own record lists a doubt.", "r²SCAN+rVV10": 35.0, "PBEsol": 35.0, "LDA": 28.4}], "agreement": {"margin": 0.5, "all methods": {"on_each_member's_sign": {"agree": 4, "disagree": 0}, "on_each_pair's_order": {"agree": 5, "disagree": 0, "too_close_to_tell": 1}}, "PBEsol against r²SCAN+rVV10": {"on_each_member's_sign": {"agree": 4, "disagree": 0}, "on_each_pair's_order": {"agree": 5, "disagree": 0, "too_close_to_tell": 1}, "mean_difference": -1.03, "mean_absolute_difference_as_percent_of_the_mean_size": 3.5, "mean_absolute_difference_in_changes_between_members_as_percent_of_their_mean_size": 10.9}, "LDA against r²SCAN+rVV10": {"on_each_member's_sign": {"agree": 4, "disagree": 0}, "on_each_pair's_order": {"agree": 6, "disagree": 0}, "mean_difference": -1.17, "mean_absolute_difference_as_percent_of_the_mean_size": 7.3, "mean_absolute_difference_in_changes_between_members_as_percent_of_their_mean_size": 45.8}}}, {"quantity": "the permittivity between fields of ±1 MV/cm along the most polarisable axis", "methods_and_checks": [{"for": ["n = 0"], "about": "DFT in VASP at 0 K, in small ordered cells, from structures that the learned potential PET-MAD proposed. Each functional has its own relaxations. Of the checks against measurements that bear on such cells, r²SCAN+rVV10 passed none and missed 1, as the members' records say."}, {"for": ["n = 1 in 16 formula units, Ti₁₄Bi₂O₃₁", "n = 1 in 12 formula units, Ti₁₀Bi₂O₂₃", "n = 1 in 8 formula units, Ti₆Bi₂O₁₅"], "about": "DFT in VASP at 0 K, in small ordered cells, from structures that the learned potential PET-MAD proposed. Each functional has its own relaxations. Of the checks against measurements that bear on such cells, r²SCAN+rVV10 passed none and missed 1, as the members' records say. A doped cell is one arrangement in one shape of cell, either of which can decide the sign of a change."}], "members": [{"member": "n = 0", "r²SCAN+rVV10": 57.3, "PBEsol": 62.6, "LDA": 53.1}, {"member": "n = 1 in 16 formula units, Ti₁₄Bi₂O₃₁", "note": "Its own record lists a doubt.", "r²SCAN+rVV10": 46.4, "PBEsol": 48.2, "LDA": 55.4}, {"member": "n = 1 in 12 formula units, Ti₁₀Bi₂O₂₃", "note": "Its own record lists a doubt.", "r²SCAN+rVV10": 29.2, "PBEsol": 29.7, "LDA": 29.7}, {"member": "n = 1 in 8 formula units, Ti₆Bi₂O₁₅", "note": "Its own record lists a doubt.", "r²SCAN+rVV10": 34.5, "PBEsol": 32.6, "LDA": 102.0}], "agreement": {"margin": 1.6, "all methods": {"on_each_member's_sign": {"agree": 4, "disagree": 0}, "on_each_pair's_order": {"agree": 3, "disagree": 3}}, "PBEsol against r²SCAN+rVV10": {"on_each_member's_sign": {"agree": 4, "disagree": 0}, "on_each_pair's_order": {"agree": 6, "disagree": 0}, "mean_difference": 1.43, "mean_absolute_difference_as_percent_of_the_mean_size": 5.7, "mean_absolute_difference_in_changes_between_members_as_percent_of_their_mean_size": 23.8}, "LDA against r²SCAN+rVV10": {"on_each_member's_sign": {"agree": 4, "disagree": 0}, "on_each_pair's_order": {"agree": 3, "disagree": 3}, "mean_difference": 18.2, "mean_absolute_difference_as_percent_of_the_mean_size": 48.5, "mean_absolute_difference_in_changes_between_members_as_percent_of_their_mean_size": 232.4}}}, {"quantity": "the gap, in eV", "methods_and_checks": [{"for": ["n = 0"], "about": "DFT in VASP at 0 K, in small ordered cells, from structures that the learned potential PET-MAD proposed. Each functional has its own relaxations, but for the hybrids and any G₀W₀, which are on the r²SCAN+rVV10 structures. Of the checks against measurements that bear on such cells, HSE06 passed 1 and missed none, as the members' records say."}, {"for": ["n = 1 in 16 formula units, Ti₁₄Bi₂O₃₁", "n = 1 in 12 formula units, Ti₁₀Bi₂O₂₃", "n = 1 in 8 formula units, Ti₆Bi₂O₁₅"], "about": "DFT in VASP at 0 K, in small ordered cells, from structures that the learned potential PET-MAD proposed. Each functional has its own relaxations, but for the hybrids and any G₀W₀, which are on the r²SCAN+rVV10 structures. Of the checks against measurements that bear on such cells, HSE06 passed 1 and missed none, as the members' records say. A doped cell is one arrangement in one shape of cell, either of which can decide the sign of a change."}], "members": [{"member": "n = 0", "r²SCAN+rVV10": 2.55, "PBEsol": 2.14, "LDA": 2.11, "HSE06": 3.69, "dielectric-dependent hybrid": 3.5, "G₀W₀": 3.91}, {"member": "n = 1 in 16 formula units, Ti₁₄Bi₂O₃₁", "note": "Its own record lists a doubt.", "r²SCAN+rVV10": 2.13, "PBEsol": 1.83, "LDA": 1.71, "HSE06": 3.06, "dielectric-dependent hybrid": 3.06}, {"member": "n = 1 in 12 formula units, Ti₁₀Bi₂O₂₃", "note": "Its own record lists a doubt.", "r²SCAN+rVV10": 2.68, "PBEsol": 2.39, "LDA": 2.27, "HSE06": 3.66, "dielectric-dependent hybrid": 3.71}, {"member": "n = 1 in 8 formula units, Ti₆Bi₂O₁₅", "note": "Its own record lists a doubt.", "r²SCAN+rVV10": 2.61, "PBEsol": 2.29, "LDA": 2.05, "HSE06": 3.68, "dielectric-dependent hybrid": 3.69}], "agreement": {"margin": 0.02, "all methods": {"on_each_member's_sign": {"agree": 4, "disagree": 0}, "on_each_pair's_order": {"agree": 3, "disagree": 2, "too_close_to_tell": 1}}, "PBEsol against r²SCAN+rVV10": {"on_each_member's_sign": {"agree": 4, "disagree": 0}, "on_each_pair's_order": {"agree": 6, "disagree": 0}, "mean_difference": -0.33, "mean_absolute_difference_as_percent_of_the_mean_size": 13.2, "mean_absolute_difference_in_changes_between_members_as_percent_of_their_mean_size": 22.2}, "LDA against r²SCAN+rVV10": {"on_each_member's_sign": {"agree": 4, "disagree": 0}, "on_each_pair's_order": {"agree": 5, "disagree": 1}, "mean_difference": -0.458, "mean_absolute_difference_as_percent_of_the_mean_size": 18.4, "mean_absolute_difference_in_changes_between_members_as_percent_of_their_mean_size": 27.5}, "HSE06 against r²SCAN+rVV10": {"on_each_member's_sign": {"agree": 4, "disagree": 0}, "on_each_pair's_order": {"agree": 3, "disagree": 1, "too_close_to_tell": 2}, "mean_difference": 1.03, "mean_absolute_difference_as_percent_of_the_mean_size": 41.3, "mean_absolute_difference_in_changes_between_members_as_percent_of_their_mean_size": 42.1}, "dielectric-dependent hybrid against r²SCAN+rVV10": {"on_each_member's_sign": {"agree": 4, "disagree": 0}, "on_each_pair's_order": {"agree": 5, "disagree": 0, "too_close_to_tell": 1}, "mean_difference": 0.998, "mean_absolute_difference_as_percent_of_the_mean_size": 40.0, "mean_absolute_difference_in_changes_between_members_as_percent_of_their_mean_size": 31.0}}}]}